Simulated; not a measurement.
{"formula": "C15H13ClN2O3", "space_group": "P-1", "property": "effective masses", "method": {"name": "r²SCAN+rVV10 without spin–orbit coupling or phonons, as the bare bands' conductivity masses, averaged over each edge's carriers at 300 K", "program": "The DFT code and BoltzTraP2 26.3.1"}, "notes": ["A carrier's mass is the harmonic mean over directions.", "The distance to the next band is the least at one k-point, among the states within 0.1 eV of the edge.", "A density-of-states mass gives the effective density of states at 300 K, and can lie under the conductivity mass where a band isn't parabolic.", "Coordinates of k are in the reciprocal axes of the conventional cell.", "The remaining notes are on the crystal's structure and ground state.", "In a crystal of molecules, the gap in r²SCAN+rVV10 was typically 35 to 45% narrower than by G₀W₀ in our tests."], "caution": "Some of these results are doubtful; see the notes after them.", "structure": {"cell": {"a": 8.155, "b": 8.856, "c": 9.172, "alpha": 92.45, "beta": 96.4, "gamma": 94.26}, "sites": [["C", "2i", 0.0065, 0.2553, 0.4853], ["C", "2i", 0.0614, 0.806, 0.1433], ["C", "2i", 0.0785, 0.8246, 0.2982], ["C", "2i", 0.1072, 0.8506, 0.5986], ["C", "2i", 0.1181, 0.3601, 0.4153], ["C", "2i", 0.1269, 0.3657, 0.2653], ["C", "2i", 0.163, 0.8917, 0.0643], ["C", "2i", 0.2002, 0.9356, 0.3731], ["C", "2i", 0.209, 0.9478, 0.5293], ["C", "2i", 0.2381, 0.4709, 0.2135], ["C", "2i", 0.2834, -0.0001, 0.1368], ["C", "2i", 0.3016, 0.0222, 0.2871], ["C", "2i", 0.3164, 0.0686, 0.6218], ["C", "2i", 0.3259, 0.5631, 0.4596], ["C", "2i", 0.3392, 0.571, 0.3115], ["H", "2i", 0.0322, 0.2794, 0.9076], ["H", "2i", 0.0459, 0.2894, 0.1898], ["H", "2i", 0.1148, 0.8579, 0.7167], ["H", "2i", 0.1545, 0.8764, 0.9461], ["H", "2i", 0.2121, 0.457, 0.6182], ["H", "2i", 0.2449, 0.4771, 0.0964], ["H", "2i", 0.3625, 0.0674, 0.0731], ["H", "2i", 0.3697, 0.1445, 0.823], ["H", "2i", 0.394, 0.106, 0.3409], ["H", "2i", 0.3966, 0.6373, 0.5446], ["H", "2i", 0.378, 0.3827, 0.8951], ["H", "2i", 0.4262, 0.6554, 0.2753], ["H", "2i", 0.4876, 0.6861, -0.0033], ["O", "2i", 0.3143, 0.0514, 0.7638], ["O", "2i", 0.3929, 0.1739, 0.5713], ["O", "2i", 0.4171, 0.2865, 0.9295], ["N", "2i", 0.0218, 0.2668, 0.6301], ["N", "2i", 0.2186, 0.4595, 0.5062], ["Cl", "2i", 0.2958, 0.5916, 0.8308]], "relaxed_in": "r²SCAN+rVV10", "starting_structure": "a measured one from the Crystallography Open Database"}, "values": {"electron_mass_mₑ": 2.7, "electron_masses_by_direction_mₑ": {"at 20° from [110]": 1.6, "at 26° from a": 3.8, "at 19° from the normal to the ab plane": 4.7}, "electron_density_of_states_mass_mₑ": 2.6, "effective_density_of_conduction_states_at_300_K_per_cm3": 1e+20, "conduction_bottom_at": "zone-boundary point k = (−0.5, 0.5, 0.5)", "distance_to_the_next_conduction_band_eV": 0.24, "hole_mass_mₑ": 3.5, "hole_masses_by_direction_mₑ": {"at 9° from [110]": 2.1, "at 17° from [1−1−1]": 4.3, "at 20° from the normal to the ab plane": 7.6}, "hole_density_of_states_mass_mₑ": 2.9, "effective_density_of_valence_states_at_300_K_per_cm3": 1.3e+20, "valence_top_at": "zone-boundary point k = (0.5, 0, 0)", "distance_to_the_next_valence_band_eV": 0.09}, "ground_state": {"method": "r²SCAN+rVV10", "program": "dft", "energy_above_hull_meV_per_atom": 195, "magnetic_order": "none"}, "notes_on_the_results": {"on_the_method": {"known_error": "We have no test on crystals of molecules or on bands as narrow as its holes', whose masses depend strongly on the functional, and whose real carriers often hop as small polarons."}}, "run_times": {"this_property": ["r²SCAN+rVV10 single point with band energies, 5 runs (68 atoms, 16 k-points): from 17 s (bands at 27 k-points) to 64 s (bands at 320 k-points) on 16 vCPUs, summing to 3.4 min.", "BoltzTraP2, band interpolation and Boltzmann transport (68 atoms, 8 bands, 320 irreducible k-points): 5 s on 4 vCPUs (AMD EPYC).", "Together these used 54 vCPU-minutes."]}}